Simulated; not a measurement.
{"formula": "Ta3FeB7", "space_group": "Cmcm", "property": "Bader charges", "method": {"name": "r²SCAN, with Bader's analysis of the density", "program": "our DFT code", "known_error": "In our tests on over 100 crystals, our DFT code's and VASP's mean charges of an element differed by 0.01 e in the median, and by about 0.3 e at most, in perchlorates, where our DFT code's match a calculation with all the electrons."}, "notes": ["Sites are numbered by element in the order of the structure's list, and are given only where an element's atoms differ by 0.05 e or more.", "A Bader charge is not an oxidation state: in a salt it's usually smaller, and in an alloy it also counts how the atoms share the space.", "Our own script averages the atoms' charges, and gives any maximum of the density on a bond between two like atoms of a non-metal or metalloid to those atoms.", "Electrons between the atoms, as in an electride, count as an atom's unless the density has a maximum there.", "The values leave out spin–orbit coupling.", "The remaining notes are on the crystal's structure and ground state.", "r²SCAN puts the magnetic metals Cr, Fe and Co too low in energy beside many of their compounds, so one that has been made can seem unstable, most of all where that element is among its competing phases."], "structure": {"cell": {"a": 3.158, "b": 14.24, "c": 8.74}, "sites": [["Ta", "4c", 0, 0.2494, 0.25], ["Ta", "8f", 0, 0.1071, 0.5543], ["Fe", "4c", 0, 0.0493, 0.25], ["B", "4c", 0, 0.4317, 0.25], ["B", "8f", 0, 0.2728, 0.5337], ["B", "8f", 0, 0.368, 0.6513], ["B", "8f", 0, 0.4853, 0.5944]], "relaxed_in": "r²SCAN", "starting_structure": "a calculated one from the Alexandria database"}, "values": {"mean_charges_e": {"Ta": 1.55, "Fe": 0.32, "B": -0.71}, "charges_of_unlike_sites_e": {"Ta1": 1.47, "Ta2": 1.59, "B1": -0.95, "B2": -0.79, "B3": -0.59, "B4": -0.63}, "mean_basin_volumes_Å3": {"Ta": 11.7, "Fe": 8.6, "B": 7.8}}, "ground_state": {"method": "r²SCAN", "program": "our DFT code", "energy_above_hull_meV_per_atom": 51, "magnetic_order": "none"}, "run_times": {"this_property": ["Our DFT code, r²SCAN single point with Bader charges (22 atoms, 540 k-points): 26 s on 16 vCPUs (AMD EPYC)."]}}